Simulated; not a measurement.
{"film": "amorphous In–Ga oxide (In:Ga = 1:1)", "defect": "an oxygen vacancy", "method": "Plane-wave PAW DFT in VASP 6.6.1, with the potentials In_d, Ga_d_GW, Zn, O and H, at 450 eV, in a periodic amorphous cell of about 72 metal atoms, made self-consistent at the one k-point (¼, ¼, ¼). Each run begins with a rough one in PBEsol, which in a charged cell gives a BRMIX warning, as it starts from neutral atoms. Every run is a single point at a structure that r²SCAN relaxed in our DFT code, in a cell that a learned potential had quenched. A defect's structure is a minimum from a search about one site. It needn't be the lowest there, nor its charge the stable one. The cell has one defect for about 100 O, and a uniform background cancels any charge. Its O are matched to the perfect film's by the least movement, which also names any vacant site, and a distance from the defect is from the nearest of that site and its H. r²SCAN and LAK are meta-GGAs, and HSE06 is a screened hybrid. A hyperfine coupling, as ESR or ENDOR sees it, is between the cell's one unpaired electron and a nucleus, with the atoms at rest, scalar relativity and no spin–orbit coupling. It has an isotropic (Fermi contact) part and a dipolar one, and its principal values include both. The core's polarisation is included for O, and left out for the metals. The nuclear g-factors are 5.586 for ¹H, −0.758 for ¹⁷O, 1.231 for ¹¹⁵In, 1.344 for ⁶⁹Ga and 0.350 for ⁶⁷Zn, from PySCF's table. An atom's spin is that within its own sphere, so the atoms' spins add up to less than one, and H's small sphere holds only about 37% of a neutral H atom's. The spread is the share of the atoms over which the spin lies, by the participation ratio of their spins' sizes. The pattern's standard deviation is that in field of all the ESR lines together, resolved splittings included, from the couplings of all the cell's In, Ga and H, taken as those isotopes, over all directions, at a g of 2 and in a much greater field. It isn't one line's width, and where one nucleus gives most of it, ESR may see separate lines. In, Ga and Zn count as bonded to O within 2.65, 2.35 and 2.5 Å, and to H within 2.45, 2.2 and 2.25, and H to O within 1.3.", "film's_making": "The film is modelled by 8 cubic, periodic and stoichiometric cells of 180 atoms, with no surface and no hydrogen of their own. A learned potential cooled each from a melt, at 10 K/ps from 1,900 to 700 K, at no pressure. r²SCAN relaxed the cells to zero pressure, though a cube keeps a shear stress of about 1 GPa, and aged them: it put a vacancy (neutral, and +2) or a proton at each O, or a hydride beside each metal atom, relaxed, undid that and relaxed again, and kept any form that was over 0.04 eV lower with no O–O or metal–metal bond. A wider search can still find lower ones. A sputtered or ALD film isn't made so, and its structure may differ.", "known_errors": "Such a form is almost never the stable one, and many sites have none. Of about 2,100, 99% lay over the mean of the two neighbouring charges in HSE06, and a neutral H atom by 1.7 to 3.2 eV. In eight small radicals in r²SCAN, each element's largest principal values were on average within 3% of those of PySCF with all electrons. In another, whose spin lies in a p orbital of O, r²SCAN's isotropic part there was 50% too large, and HSE06's 4%. At a Zn with spin in its d shell, the core's term that is left out can exceed the isotropic coupling. In six defects' cells in r²SCAN, four k-points moved the largest isotropic coupling by at most 3%, though in three the gap closed, so a larger cell, which wasn't tried, might not hold the electron so. LAK's and HSE06's values are at r²SCAN's structure, and would differ at their own. No second code has repeated a film.", "lab_check": "Against the largest principal values at ten nuclei, of interstitial Zn in ZnSe, H in CaF₂, muonium in MgO and the radicals ZnH, GaO and InO, HSE06's median miss was 5%, with eight within 30%, which passes our bars of 15% and three quarters. r²SCAN's was 5%, and LAK's 6%. But the only Ga and In among them, in GaO and InO, were 46 and 68% too small in HSE06, 30 and 44% in r²SCAN, and 10 and 12% in LAK. We found no measured coupling of a vacancy, or in a film.", "series": "Hyperfine couplings: oxygen vacancies in amorphous In–Ga oxide (In:Ga = 1:1)", "cell": {"name": "cell 1, site 124, from a later search", "atoms_with_no_defect": "In36 Ga36 O108", "side_Å": 13.14, "film's_density_g/cm³": 6.02}, "charge": "+1", "metals_about_the_vacant_site_in_the_perfect_film": "In2Ga", "atoms_within_4_Å_of_the_defect_or_described_below,_by_their_numbers_in_this_cell,_xyz_in_Å": "the vacant site: 0.00 0.00 0.00; In 29: 1.99 0.26 0.09; O 127: -1.00 1.16 2.28; O 97: 1.73 -1.30 1.85; O 165: -1.48 -1.67 1.97; Ga 48: -1.43 -2.66 0.43; In 17: 0.08 -0.71 3.00; O 153: -2.17 0.95 -2.11; Ga 51: -2.11 -0.88 -2.21; O 94: 0.22 -3.18 -0.13; Ga 36: -0.94 2.41 -1.94; O 108: 2.79 -1.60 -0.57; O 81: 0.38 1.53 -2.92; O 146: -0.48 -1.44 -3.00; Ga 70: -1.08 2.84 1.51; O 131: -2.64 -1.98 -0.79; Ga 59: 1.85 -2.82 0.61; O 147: -1.54 3.09 -0.26; O 145: 2.91 1.43 -1.53; O 164: -3.58 0.02 0.66; In 16: -2.74 0.03 2.57; O 174: 2.47 1.86 2.44; O 157: 0.56 3.72 1.28; In 26: 2.85 -2.49 3.43; In 25: 5.16 -1.28 -0.02; In 33: 4.41 0.69 -3.24", "about_this_form": ["The perfect film here is a lower form of the cell, to which the search for this defect led."], "electrons": "one more than O²⁻, OH⁻, H⁻ and H₂ need", "spin's_spread": {"r²SCAN": 0.019, "LAK": 0.019, "HSE06": 0.016}, "atom_with_the_most_spin_in_its_sphere": {"r²SCAN": "In 29", "LAK": "In 29", "HSE06": "In 29"}, "nuclei,_which_are_any_H_and_the_atoms_with_the_most_spin_or_contact_density": [{"nucleus": "¹¹⁵In of atom 29", "neighbours": "O at 2.13, 2.19, 2.20 and 2.37 Å; nearest metal Ga at 3.13 Å", "from_the_defect_Å": 2.01, "in_the_perfect_film": "O at 2.05, 2.09, 2.10, 2.19 and 2.33 Å; nearest metal Ga at 3.08 Å", "moved_from_there_Å": 0.3, "spin_in_s,_p_and_d": {"r²SCAN": "0.241 0.099 -0.004", "LAK": "0.252 0.099 -0.008", "HSE06": "0.279 0.096 0.000"}, "isotropic_coupling_MHz": {"r²SCAN": 7640, "LAK": 7858, "HSE06": 7983}, "principal_values_MHz": {"r²SCAN": [7544, 7551, 7826], "LAK": [7754, 7765, 8055], "HSE06": [7882, 7892, 8174]}}, {"nucleus": "¹⁷O of atom 145", "neighbours_(and_how_many_O_each_metal_has)": "Ga at 1.87 Å (5 O), In at 2.09 Å (6 O), In at 2.19 Å (4 O), In at 2.40 Å (6 O)", "from_the_defect_Å": 3.58, "in_the_perfect_film": "Ga at 1.87 Å (5 O), In at 2.10 Å (5 O), In at 2.12 Å (6 O), In at 2.56 Å (6 O)", "moved_from_there_Å": 0.09, "spin_in_s,_p_and_d": {"r²SCAN": "0.008 0.060 0.000", "LAK": "0.008 0.064 0.000", "HSE06": "0.008 0.059 0.000"}, "isotropic_coupling_MHz": {"r²SCAN": -68.0, "LAK": -70.4, "HSE06": -70.2}, "principal_values_MHz": {"r²SCAN": [-56.1, -56.2, -91.6], "LAK": [-58.6, -58.9, -93.7], "HSE06": [-58.2, -58.4, -94.1]}}, {"nucleus": "¹⁷O of atom 97", "neighbours_(and_how_many_O_each_metal_has)": "Ga at 1.96 Å (5 O), In at 2.10 Å (6 O), In at 2.27 Å (5 O), In at 2.37 Å (4 O)", "from_the_defect_Å": 2.84, "in_the_perfect_film": "Ga at 1.97 Å (5 O), In at 2.10 Å (5 O), In at 2.29 Å (5 O), In at 2.33 Å (5 O)", "moved_from_there_Å": 0.08, "spin_in_s,_p_and_d": {"r²SCAN": "0.008 0.047 0.000", "LAK": "0.008 0.051 0.000", "HSE06": "0.008 0.046 0.000"}, "isotropic_coupling_MHz": {"r²SCAN": -68.7, "LAK": -69.4, "HSE06": -71.0}, "principal_values_MHz": {"r²SCAN": [-59.6, -59.6, -86.9], "LAK": [-60.2, -60.4, -87.5], "HSE06": [-61.7, -61.8, -89.4]}}, {"nucleus": "¹¹⁵In of atom 26", "neighbours": "O at 2.04, 2.06, 2.13, 2.18 and 2.27 Å; nearest metal Ga at 3.01 Å", "from_the_defect_Å": 5.11, "in_the_perfect_film": "O at 2.00, 2.07, 2.09, 2.14 and 2.29 Å; nearest metal Ga at 2.99 Å", "moved_from_there_Å": 0.22, "spin_in_s,_p_and_d": {"r²SCAN": "0.004 0.002 0.001", "LAK": "0.004 0.002 0.001", "HSE06": "0.004 0.002 0.001"}, "isotropic_coupling_MHz": {"r²SCAN": 137, "LAK": 114, "HSE06": 113}, "principal_values_MHz": {"r²SCAN": [134, 135, 143], "LAK": [110, 111, 120], "HSE06": [110, 110, 120]}}, {"nucleus": "¹¹⁵In of atom 33", "neighbours": "O at 2.06, 2.11, 2.14, 2.23, 2.29 and 2.40 Å; nearest metal Ga at 2.99 Å", "from_the_defect_Å": 5.51, "in_the_perfect_film": "O at 2.08, 2.12, 2.12, 2.13, 2.28 and 2.56 Å; nearest metal In at 3.02 Å", "moved_from_there_Å": 0.14, "spin_in_s,_p_and_d": {"r²SCAN": "0.002 0.001 0.001", "LAK": "0.001 0.001 0.001", "HSE06": "0.002 0.001 0.001"}, "isotropic_coupling_MHz": {"r²SCAN": 53.3, "LAK": 41.4, "HSE06": 43.7}, "principal_values_MHz": {"r²SCAN": [51.7, 52.1, 56.2], "LAK": [39.6, 40.0, 44.5], "HSE06": [42.0, 42.3, 46.7]}}, {"nucleus": "¹¹⁵In of atom 25", "neighbours": "O at 2.06, 2.12, 2.17, 2.19, 2.30 and 2.45 Å; nearest metal In at 3.16 Å", "from_the_defect_Å": 5.32, "in_the_perfect_film": "O at 2.05, 2.09, 2.17, 2.30, 2.31 and 2.39 Å; nearest metal Ga at 3.12 Å", "moved_from_there_Å": 0.49, "spin_in_s,_p_and_d": {"r²SCAN": "0.002 0.000 0.000", "LAK": "0.002 0.000 0.000", "HSE06": "0.002 0.000 0.000"}, "isotropic_coupling_MHz": {"r²SCAN": 58.1, "LAK": 46.2, "HSE06": 51.9}, "principal_values_MHz": {"r²SCAN": [57.4, 57.8, 59.1], "LAK": [45.5, 45.9, 47.1], "HSE06": [51.2, 51.6, 53.0]}}], "ESR_pattern's_standard_deviation_mT": {"whole": {"r²SCAN": 784.3, "LAK": 806.5, "HSE06": 819.3}, "without_the_nucleus_that_adds_most": {"r²SCAN": 18.4, "LAK": 14.7, "HSE06": 15.0}}, "run_times": ["r²SCAN single point with spin, and hyperfine couplings, in VASP (179 atoms): 2,339 s on 16 vCPUs (AMD EPYC).", "LAK single point with spin, and hyperfine couplings, in VASP (179 atoms): 2,900 s on 16 vCPUs (AMD EPYC).", "HSE06 single point with spin, and hyperfine couplings, in VASP (179 atoms): 4,508 s on 32 vCPUs (AMD EPYC)."]}